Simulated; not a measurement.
{"formula": "SrLaIn6", "space_group": "Pmm2", "property": "electric field gradients and quadrupole couplings", "method": {"name": "r²SCAN", "program": "dft", "known_error": "In our tests on 74 crystals, 83 quadrupole couplings of various elements lay typically 10% from the measured ones, and within 25% four times in five, though small ones can be far off."}, "notes": ["The gradients are for atoms at rest. Vzz is the tensor's principal value of largest size. A coupling is the size of eQVzz/h, for the isotope's tabulated quadrupole moment Q (Stone, IAEA, INDC(NDS)-0833, 2021). A site's number counts its element's sites in the structure's order.", "Spin–orbit coupling is left out, which can move the gradients at and beside In. In our tests it moved some heavy elements' by next to nothing, and Bi's in Bi₂Se₃ by over half."], "caution": "Some of these results are doubtful; see the notes after them.", "values": {"sites": {"Sr": {"Vzz_1e21_V_per_m2": 1.32, "asymmetry": 0.04, "isotope": "87Sr", "quadrupole_coupling_size_MHz": 9.75, "highest_NQR_line_MHz": 1.62}, "La": {"Vzz_1e21_V_per_m2": -1.74, "asymmetry": 0.05, "isotope": "139La", "quadrupole_coupling_size_MHz": 8.66, "highest_NQR_line_MHz": 1.86}, "In1": {"Vzz_1e21_V_per_m2": 0.64, "asymmetry": 0.49, "Vzz_axis": "along c", "isotope": "115In", "quadrupole_coupling_size_MHz": 12.0, "highest_NQR_line_MHz": 1.96}, "In2": {"Vzz_1e21_V_per_m2": -3.61, "asymmetry": 0.29, "Vzz_axis": "along b", "isotope": "115In", "quadrupole_coupling_size_MHz": 67.3, "highest_NQR_line_MHz": 11.1}, "In3": {"Vzz_1e21_V_per_m2": 5.48, "asymmetry": 0.43, "Vzz_axis": "towards a neighbouring In", "isotope": "115In", "quadrupole_coupling_size_MHz": 102, "highest_NQR_line_MHz": 16.8}, "In4": {"Vzz_1e21_V_per_m2": -5.72, "asymmetry": 0.65, "Vzz_axis": "at 72° to its shortest bond (to In)", "isotope": "115In", "quadrupole_coupling_size_MHz": 107, "highest_NQR_line_MHz": 17.2}}}, "structure": {"cell": {"a": 4.957, "b": 6.725, "c": 6.758}, "sites": [["Sr", "1a", 0, 0, 0], ["La", "1d", 0.5, 0.5, 0.2145], ["In", "1b", 0, 0.5, 0.8709], ["In", "1c", 0.5, 0, 0.3568], ["In", "2g", 0, 0.2648, 0.4626], ["In", "2h", 0.5, 0.2479, 0.7492]], "relaxed_in": "r²SCAN", "starting_structure": "a calculated one from the Alexandria database"}, "ground_state": {"method": "r²SCAN", "program": "dft", "energy_above_hull_meV_per_atom": 61, "magnetic_order": "none"}, "notes_on_the_results": {"notes": ["At In1, a coarser mesh of k-points changes the gradient by 22%.", "By Löwdin's projections, In2's p orbital along the axis of Vzz holds 0.68 electrons, and the two across it 0.65 each on average; In3's p orbital along the axis of Vzz holds 0.61 electrons, and the two across it 0.69 each on average; In4's p orbital along the axis of Vzz holds 0.71 electrons, and the two across it 0.63 each on average. These counts move charge from anions to cations, so they compare only between sites with like neighbours, and to about 0.03 electron. In our tests an imbalance of under 0.2 electron followed the gradient poorly.", "At Sr and La, a coarser mesh of k-points may change the gradient by up to a quarter, or by 0.04 × 10²¹ V/m² where it is small."]}, "run_times": {"this_property": ["r²SCAN single point with electric field gradients, 2 runs (8 atoms): 36 s (840 k-points) and 50 s (1,728 k-points) on 16 vCPUs (Intel Xeon).", "r²SCAN single point (8 atoms, 384 k-points): 74 s on 4 vCPUs (Intel Xeon).", "Together these used 28 vCPU-minutes."]}}